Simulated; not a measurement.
{"film": "Mo5Si3", "face": "Mo₅Si₃(110)", "precursor": "MoF5", "co_reactants": ["SiH2Cl2"], "about": "A calculated cycle of thermal atomic layer deposition (ALD), in growth on one face of the film itself, so it says nothing of nucleation on another material. Its values are calculated, and use a measurement only where they say so. The precursor and the process may never have been tried, and volatility wasn't calculated. * marks an adsorbed species, (g) a gas and (s) a solid. Formulas show which atoms are joined, and no multiple bonds.", "caveat": "In rev-vdW-DF2's tests of this slab with Cl, CO and an adatom, a finer k-mesh than the energies' moved an energy of adsorption by up to 0.01 eV (0.7%), a wider cell (where the site was the same) by 0.010 eV (0.5%), and more held layers by 0.11 eV (5.8%), where the percentages are of those energies' mean size.", "series": ["Thermal ALD on Mo₅Si₃(110) with SiH2Cl2, in which the metal's precursor changes", "Thermal ALD on Mo₅Si₃(110) from MoF5, in which the co-reactant changes", "Thermal ALD from MoF5 and SiH2Cl2, in which the film or its face changes"], "conditions": "MoF5 at 10 Pa for 2 s, then SiH2Cl2 at 100 Pa for 10 s, each followed by 5 s in vacuum. Single MoF5 units are in equilibrium with larger molecules, which are taken to land as such units with no barrier.", "method": {"slab": "The slab was cut from the crystal at rev-vdW-DF2's lattice (a = 9.661, c = 4.905 Å), and is 6.8 Å thick, with its lowest 39% of atoms held and Si outermost. In rev-vdW-DF2 it had the lowest surface energy of 18 endings of 3 low-index faces that aren't polar, each in its smallest cell, at chemical potentials midway between those of the film's equilibria with its two neighbouring solids.", "dft": "Plane-wave PAW DFT in our DFT code. Each adsorbed fragment and each step was calculated alone on a slab about 11 to 14 Å wide. Learned potentials proposed poses and paths, and rev-vdW-DF2 gave the structures and the adsorbates' harmonic vibrations. r²SCAN+rVV10, optB88-vdW and RPBE are single points on those. optB88-vdW is close kin to rev-vdW-DF2, so their agreement shows little. RPBE has no dispersion, and can leave a molecule unbound on those structures, which acts as a false barrier to its landing, so its kinetics means little for bulky precursors.", "network": "The steps were listed by rule: the loss of each ligand, the scissions of small fragments, chosen transfers of H and of ligands, and the ways to volatile products. A step outside that list may be faster. A metal complex or silane that any of our cycles doses is taken only in the pose in which it lands, even where a step makes it on the face. Some have a form that is lower by 0.2 to about 2 eV, so such a step can be far too slow.", "rates": "Harmonic transition-state theory, on the adsorbates' own modes less a saddle's lowest, with those under 50 cm⁻¹ raised to that, and ideal gases with their full entropy. There's no tunnelling, and equivalent paths count once. Diffusion and a molecule's landing in its adsorbed state are assumed to have no barrier. An atom joins or leaves a solid, with no barrier, as a bare adatom. On a flat face a lone one usually lies well above the solid, so the last ligand may leave more easily at a real step or island. A metal atom can also do so with one of the face's O, as at a kink, and in a further run with one halogen. Either can give etching, which may or may not be real. Where DFT's layers of a compound film's own elements, or of Al or Zn, gather into islands, atoms also pass straight between those and the solids, which can speed etching as well as growth, though a step's values are a lone adatom's. Other atoms first have to leave theirs.", "simulation": "Our own mean-field rate equations, with 15 sites a nm² and nothing fitted to measurements, ran from the clean face for up to 100 cycles. Residues can go on building up for thousands, so even a growth that isn't marked as still changing may later fall, or stop. By-products never return, one with a metal, Si or B but no C or H leaves no faster than its vapour pressure in that functional allows (where it isn't also a reactant, and the calculated solids and 100 Pa of O2 can make it up; RPBE's is often many powers of ten above the others', and can give false etching), and the face keeps its structure. In a cycle, residues stay on top and block the face, and a solid that their chemical potentials favour is only noted. The precursor was also run by itself, on the steps that all its cycles on this face share, and once more with its metal's carbides, nitrides, oxides and phosphides free to grow and one atomic layer of the film within reach. Any carbon of its own can also become graphite, with no barrier, in a third such run, and in no other. In those three its own O, and its N except on a nitride, are crowded as its other fragments are. No other solid has a surface of its own, so the model can miss the growth of an oxide that ends a real window. The cycles ended sooner only where they repeated exactly, or were very slow to integrate. Any others are marked as still changing if their deposit varied by over 5% plus 0.005 atoms a nm² in the last 30, unless they swing. A swing's mean can depend on the time steps. The metal and each calculated compound of the film's two elements can grow, with no barrier to nucleation or to mixing, though a bare metal atom reaches a compound only through its pure solid, and one atomic layer of the earlier film can react in each cycle, or in the whole of a reactant's run by itself. Many windows rest on that depth. Si or B that nothing takes up stays adsorbed, so its dose limits itself by assumption. Bare foreign adatoms that are under 1e-20 a site name no solid, unless the face also holds islands of them, or bare carbon chains.", "crowding": "A fragment's binding weakens as in DFT's layers of it, or of one with the same two or more atoms other than H, and steeply beyond the densest, which a small cell can make too sharp for a large ligand. Any other, and NH3, is raised by the layer's spreading pressure times its van der Waals footprint, and if it's volatile by at most its binding. Any attraction in DFT's layers is left out, unless single atoms gather into islands. A gas with a calculated vapour pressure counts as volatile above 1e-4 Pa, a sharp switch that can itself start or stop the growth. Only this cycle's own layers lend their curves, so another cycle on this face may crowd the same fragment differently. A molecule that may lie on top of the layer takes almost no room, so one that evaporates slowly can pile up past a layer. A metal complex's saddle is raised as its reactants are, and any other by the mean of its two sides. There are no hydrogen bonds between unlike species, so NH3 and H2O are hindered too much. In 5678 of our rev-vdW-DF2 calculations of a fragment or a saddle in a layer of another, made after this rule was chosen, the mean rise was 0.52 eV, and 0.80 eV by this rule, whose mean error was 0.50 eV (77% of the rises' mean size). 40% of those layers were of O, CO, Cl or F, and 75% on pure metals. A full layer can jam, since a step's products need their whole size in it, which can give a false lack of growth. Growth can be very sensitive to those sizes: making one residue 7% smaller cut one cycle's a hundredfold, and giving fragments that differ only in H their own sizes, in place of one, moved some onsets by over 200 K, in several functionals alike. The model also assumes that H crowds only H, that bare metal atoms crowd only each other, that a co-reactant's own O, N, halogen, Si, B, Al or Zn species crowd only each other (but for O beside a halide or oxide precursor), and that all the rest crowd each other. In DFT's layers those groups do crowd each other. The assumption stands in for a real layer's defects and for reactions on top of it, so the groups' amounts can add up to more than a real face holds. One further run has a single group."}, "checks_against_measurements": ["This model missed our pass mark against published processes (70% of each outcome right, and temperatures within 50 K, better than guessing their median and 75% in order). So did an earlier version, whose cases guided its changes. It ran at its own doses, on flat faces, and is fitted to no case, but wasn't built blind to any. Growth counted, self-limited or not, at any temperature that the paper tried, unless one foreign solid stayed favoured. The figures are rev-vdW-DF2's. Its new cases are too few for a pass. Of 6 processes that grew the metal, it grew it in 3, but all of those are just old cases with one more dose. In 6 that grew an oxide or a nitride, it grew no metal, but nothing else either. For 7 precursors, its temperatures of decomposition were a mean 219 K from the published ones (42% of the absolute temperature; +162 K with its sign), or 120 K (23%; +40 K) if their carbon can become graphite, against 85 K for guessing their median. Many of the published ones are only upper bounds, and one is disputed. On the old cases, which are no test of the changes, it grew the metal in 19 of the 24 that did (RPBE in 4, and rev-vdW-DF2 in 2 if every adsorbate crowds every other), and wrongly in 3 of the 11 that didn't. It was off by 78 K (16%; +58 K) in 18 lowest reported temperatures of growth, against 47 K for guessing, and by 267 K (50%; +255 K) in 8 of decomposition, or 126 K (24%; +37 K) with graphite, against 86 K. Temperatures outside 50 to 650 °C count as those ends, and without graphite 9 of the 15 precursors didn't decompose below 650 °C. Most of the processes that grew the metal burn the ligands of Ru, Rh or Ir, and none confirms the model's growth from a chloride, or of a silicide or an aluminide.", "The model also missed our pass mark on published processes for Co, Cu, Ni, Pt, W and four nitrides, with no silicide or aluminide among them. They were listed beforehand, but the model was then changed after runs on closely related cycles, and a few weren't calculated. In rev-vdW-DF2 it grew the metal in 13 of 15 that did (7 if every adsorbate crowds every other, and 4 in RPBE), though two of those were only a Cu precursor's own decomposition. The count stayed at 13 until more of nitrogen's steps were added, which made it 14, but that came after these results had been seen, so the gain is no test. It grew the metal in just 2 of 12 more that had been set aside as poorer tests. It grew a conducting nitride in 2 of 10 that did, and only from 450 °C. Of 28 that gave an oxide, another nitride or nothing, it wrongly grew the conductor in 11 (4 with that crowding), and nothing in 14. With O₂ or O₃ as the only co-reactant, all 12 processes of Co, Cu, Ni and W really gave oxides, but it gave the metal in 7. It was off by a mean 122 K (23% of the absolute temperature; +89 K with its sign) in 11 lowest reported temperatures of growth, most of all on the nitrides, against 79 K for guessing their median. In 11 temperatures of decomposition, many only bounds and none on Cu or Ni, it was off by 264 K (51%; +264 K), or 135 K (26%; +84 K) with graphite, against 66 K. Those figures count as 650 °C the 2 that didn't grow below that, and the 7 that didn't decompose (1 with graphite).", "Against the tabulated enthalpies of 26 whole reactions of 12 precursors (halides, carbonyls and RuO₄), for each molecule of precursor, the mean absolute error was 1.57 eV (47% of the mean size) in rev-vdW-DF2, 1.59 (47%) in r²SCAN+rVV10, 1.94 (57%) in optB88-vdW and 1.76 (52%) in RPBE. Every one was too far uphill in every method, so the methods' spread doesn't show this error. VASP repeated three of them in all but RPBE, and was a further 0.05 to 0.36 eV uphill (2% to 13% of the error). In rev-vdW-DF2, 93 differences between them of over 0.3 eV (5.1 on average) were 15% off, and 95% had the right sign. So rev-vdW-DF2 missed our pass mark (0.5 eV and 15%). For 3 that burn two precursors' ligands, the mean absolute error was 5.53 eV (8.9% of the mean size) in rev-vdW-DF2, 4.46 (7.1%) in r²SCAN+rVV10, 5.67 (9.1%) in optB88-vdW and 4.88 (7.8%) in RPBE. So rev-vdW-DF2 missed our pass mark (the same).", "Against 15 barriers of small molecules on Ru, Rh, Ir and NiAl, derived from measurements (three are those of functionals that match molecular beams, one of them RPBE), the mean absolute error was 0.41 eV (46% of the mean size) in rev-vdW-DF2, 0.50 (55%) in r²SCAN+rVV10, 0.35 (39%) in optB88-vdW and 0.16 (18%) in RPBE. On average rev-vdW-DF2 put the 7 from the gas 0.56 eV (77%) too low, the 5 splittings on the surface 0.29 eV (31%) too low and the 3 recombinations 0.28 eV (22%) too high. In rev-vdW-DF2, 29 differences between them of over 0.2 eV (0.87 on average) were 58% off, and 86% had the right sign. So rev-vdW-DF2 missed our pass mark (0.2 eV and 25%, with differences under 50% off and 85% right in sign). RPBE met it. Trends between faces are barely tested. No measured case had a halogen, a precursor or a large ligand, or was on Mo or a silicide.", "Against 9 binding energies of H, O and small molecules on Ru, Rh and Ir, derived from measurements, the mean absolute error was 0.33 eV (29% of the mean size) in rev-vdW-DF2, 0.49 (43%) in r²SCAN+rVV10, 0.33 (29%) in optB88-vdW and 0.29 (25%) in RPBE. In rev-vdW-DF2, all of them were too strong. RPBE's error is mostly that of NH₃ and two alkanes, which it binds too weakly or not at all. In rev-vdW-DF2, 7 differences between them of over 0.2 eV (0.61 on average) were 25% off, and 100% had the right sign. So rev-vdW-DF2 missed our pass mark (0.2 eV and 25%, with differences under 50% off and 85% right in sign). Trends between faces are barely tested. No measured case had a halogen, a precursor or a large ligand, or was on Mo or a compound."], "this_network": {"fragments": 50, "steps": {"with a saddle": 66, "with no saddle on their lowest proposed path": 1, "with an estimated top": 1, "dropped, since a fragment of theirs falls apart by itself": 2}, "layers": 9}, "how_steps_are_given": "Each functional's list is the reaction energy and the barrier (electronic, in eV), and log10 of the rate constant per second at 200, 300 and 400 °C. All are for the bare face, and count from reactants that lie apart, so crowding changes them. A rate is the constant times each reactant's coverage, and a landing's is for one site at its dose's pressure. The bonds and the prefactor are rev-vdW-DF2's, and the prefactor goes with the electronic barrier at 300 °C. The lists of fastest steps rank only scissions, chosen transfers and desorption, and not additions or most other reverse steps, which may be faster.", "cycle": {"simulation": "rev-vdW-DF2's at 375 °C", "outcome": "self-limited growth, off the film's composition; a dose converts or removes nearly all of the main solid within reach, so the amounts may depend on that assumed depth", "its last cycle's balance for each Mo atom, to two figures, without traces but with side reactions, which an endless supply of gas can make huge": "27 MoF5(g) + 180000 SiH2Cl2(g) → MoSi2(s) + 0.88 MoF6(g) + 25 MoF4(g) + 0.049 SiClF3(g) + 6.7 SiF4(g) + 31 SiHCl3(g) + 0.19 SiHF3(g) + 180000 SiCl2(g) + 0.84 SiF2(g) + 13 SiH3Cl(g) + 180000 H2(g) + 0.8 HCl(g)", "route": "One closed route along that cycle's net flows, for one unit of MoSi2. Others run beside it, so its net reaction needn't be the balance.", "net": {"reaction": "MoF5(g) + 39/4 SiH2Cl2(g) → MoSi2(s) + 5/4 SiF4(g) + 13/2 SiHCl3(g) + 13/2 H2(g)", "electronic energy, and free energy at 200, 300 and 400 °C with each gas at 1 bar, in eV": {"rev-vdW-DF2": [-7.85, -9.01, -9.21, -9.42], "r²SCAN+rVV10": [-8.18, -9.35, -9.54, -9.75], "optB88-vdW": [-7.22, -8.39, -8.59, -8.8], "RPBE": [-6.55, -7.71, -7.91, -8.12]}, "agreement": "The functionals agree on the sign at 300 °C, where they differ by up to 1.63 eV, or 18% of its mean size.", "by_other_methods": {"about": "Enthalpy at 298 K, partly from measurement. The gases and the solid's free atoms are in each method, in Gaussians, with rev-vdW-DF2's vibrations. The atoms condense by their elements' measured enthalpies of sublimation (CRC Handbook, 2000), and a compound forms from its elements in rev-vdW-DF2. It has no spin–orbit coupling, whose lowering of a heavy atom would put deposition further downhill. No rate or simulation uses it. Against the tabulated enthalpies of 12 reductions of gaseous halides and oxides by H₂, the mean absolute error was 0.46 eV (20% of the mean size) in ωB97M-V, 0.55 (23%) in ωB97M(2) and 0.35 (15%) in CCSD(T). So ωB97M-V missed our pass mark (0.5 eV and 15%). On the 26 reactions by which the slabs' methods were checked, the mean absolute error was 0.72 eV (21% of the mean size) in ωB97M-V, 0.85 (25%) in ωB97M(2) and 0.32 (9.4%) in CCSD(T). On the 3 that burn ligands, the mean absolute error was 1.68 eV (2.7% of the mean size) in ωB97M-V, 1.68 (2.7%) in ωB97M(2) and 0.32 (2.1%) in CCSD(T) (on the 1 that gave a value). No scored case had Rh or Ir.", "enthalpy_at_25_°C_eV": {"CCSD(T)": -10.19, "ωB97M-V": -9.33, "ωB97M(2)": -9.16}}}, "doses": [{"dose": "MoF5", "sum": "MoF5(g) + 5/4 Si* → Mo(s) + 5/4 SiF4(g)", "steps": [{"step": "MoF5(g) → MoF5*", "rev-vdW-DF2": [-2.6, 0.0, 3.8, 3.7, 3.7], "r²SCAN+rVV10": [-2.86, 0.0, 3.6, 3.7, 3.7], "optB88-vdW": [-2.7, 0.0, 3.8, 3.7, 3.7], "RPBE": [-1.17, 0.0, 3.8, 3.7, 3.7]}, {"step": "MoF5* → MoF4* + F*", "rev-vdW-DF2": [-0.16, 0.04, 12.3, 12.4, 12.4], "r²SCAN+rVV10": [-0.06, 0.06, 12.1, 12.2, 12.3], "optB88-vdW": [-0.16, 0.04, 12.3, 12.4, 12.4], "RPBE": [-0.35, 0.0, 12.8, 12.8, 12.8], "bonds_at_the_saddle": "Mo–F 2.65 Å", "log10_prefactor": 12.7}, {"step": "MoF4* → MoF3* + F*", "note": "In DFT further bonds parted beyond its top.", "rev-vdW-DF2": [-0.81, 0.2, 10.4, 10.7, 11.0], "r²SCAN+rVV10": [-0.93, 0.06, 11.9, 12.0, 12.0], "optB88-vdW": [-0.73, 0.26, 9.8, 10.2, 10.6], "RPBE": [-0.84, 0.2, 10.4, 10.7, 11.0], "bonds_at_the_saddle": "Mo–F 2.32 Å", "log10_prefactor": 12.5}, {"step": "MoF3* → MoF2* + F*", "rev-vdW-DF2": [-0.34, 0.21, 10.9, 11.3, 11.6], "r²SCAN+rVV10": [-0.32, 0.19, 11.1, 11.4, 11.7], "optB88-vdW": [-0.32, 0.19, 11.1, 11.4, 11.7], "RPBE": [-0.53, 0.17, 11.3, 11.6, 11.8], "bonds_at_the_saddle": "Mo–F 2.38 Å", "log10_prefactor": 13.1}, {"step": "MoF2* → MoF* + F*", "note": "Its lowest proposed path had no saddle. Any further barrier is the height of a pose on that path over the lowest one.", "rev-vdW-DF2": [-0.46, 0.04, 12.3, 12.4, 12.4], "r²SCAN+rVV10": [-0.46, 0.03, 12.3, 12.4, 12.4], "optB88-vdW": [-0.43, 0.05, 12.2, 12.3, 12.3], "RPBE": [-0.61, 0.03, 12.4, 12.4, 12.5], "log10_prefactor": 12.7}, {"step": "MoF* → Mo* + F*", "rev-vdW-DF2": [0.84, 1.42, -2.7, -0.1, 1.8], "r²SCAN+rVV10": [0.84, 1.46, -3.2, -0.4, 1.5], "optB88-vdW": [0.85, 1.41, -2.6, 0.0, 1.8], "RPBE": [0.9, 1.64, -5.0, -2.0, 0.1], "bonds_at_the_saddle": "Mo–F 4.12 Å", "log10_prefactor": 12.4}, {"step": "Si* + F* → SiF*", "times": "5/4", "rev-vdW-DF2": [-0.5, 0.59, 6.4, 7.5, 8.2], "r²SCAN+rVV10": [-0.5, 0.8, 4.2, 5.7, 6.7], "optB88-vdW": [-0.55, 0.52, 7.2, 8.1, 8.8], "RPBE": [-0.45, 0.83, 3.8, 5.4, 6.5], "bonds_at_the_saddle": "F–Si 2.04 Å", "log10_prefactor": 12.7}, {"step": "SiF* + F* → SiF2*", "times": "5/4", "rev-vdW-DF2": [-0.5, 0.43, 7.5, 8.3, 8.9], "r²SCAN+rVV10": [-0.52, 0.51, 6.7, 7.7, 8.3], "optB88-vdW": [-0.54, 0.41, 7.7, 8.5, 9.0], "RPBE": [-0.5, 0.54, 6.4, 7.4, 8.1], "bonds_at_the_saddle": "Si–F 2.67 Å", "log10_prefactor": 12.1}, {"step": "SiF2* + F* → SiF3*", "times": "5/4", "rev-vdW-DF2": [-0.21, 0.36, 8.6, 9.3, 9.8], "r²SCAN+rVV10": [-0.3, 0.35, 8.7, 9.4, 9.8], "optB88-vdW": [-0.24, 0.38, 8.5, 9.2, 9.6], "RPBE": [-0.12, 0.39, 8.3, 9.0, 9.5], "bonds_at_the_saddle": "F–Si 2.16 Å", "log10_prefactor": 12.5}, {"step": "SiF3* + F* → SiF4*", "times": "5/4", "rev-vdW-DF2": [0.46, 1.28, -1.2, 1.2, 2.9], "r²SCAN+rVV10": [0.44, 1.29, -1.2, 1.2, 2.9], "optB88-vdW": [0.44, 1.28, -1.1, 1.3, 3.0], "RPBE": [0.09, 1.17, 0.1, 2.3, 3.8], "bonds_at_the_saddle": "Si–F 1.73 Å", "log10_prefactor": 12.5}, {"step": "SiF4* → SiF4(g)", "times": "5/4", "rev-vdW-DF2": [0.22, 0.22, 12.9, 13.1, 13.1], "r²SCAN+rVV10": [0.28, 0.28, 12.4, 12.7, 12.9], "optB88-vdW": [0.3, 0.3, 12.1, 12.4, 12.7], "RPBE": [-0.09, 0.0, 13.0, 13.1, 13.1], "log10_prefactor": 15.0}, {"step": "Mo* → Mo(s)", "reaction_energy_eV": {"rev-vdW-DF2": -1.62, "r²SCAN+rVV10": -1.6, "optB88-vdW": -1.6, "RPBE": -1.41}}]}, {"dose": "SiH2Cl2", "sum": "Mo(s) + 39/4 SiH2Cl2(g) → MoSi2(s) + 13/2 SiHCl3(g) + 13/2 H2(g) + 5/4 Si*", "steps": [{"step": "SiH2Cl2(g) → SiH2Cl2*", "times": "39/4", "rev-vdW-DF2": [-1.37, 0.0, 4.9, 4.9, 4.8], "r²SCAN+rVV10": [-1.5, 0.0, 4.9, 4.9, 4.8], "optB88-vdW": [0.0, 4.9, 4.9, 4.8], "RPBE": [-0.47, 0.0, 4.9, 4.9, 4.7]}, {"step": "SiH2Cl2* → SiHCl2* + H*", "times": "39/4", "rev-vdW-DF2": [-0.76, 0.0, 12.4, 12.4, 12.4], "r²SCAN+rVV10": [-0.76, 0.01, 12.4, 12.4, 12.4], "optB88-vdW": [-0.81, 0.0, 12.4, 12.4, 12.4], "RPBE": [-0.77, 0.0, 12.5, 12.4, 12.4], "bonds_at_the_saddle": "Si–H 1.81 Å", "log10_prefactor": 12.4}, {"step": "SiHCl2* → SiHCl* + Cl*", "times": "13/4", "rev-vdW-DF2": [-0.21, 0.85, 3.8, 5.4, 6.5], "r²SCAN+rVV10": [-0.18, 0.96, 2.7, 4.4, 5.7], "optB88-vdW": [-0.24, 0.84, 3.9, 5.5, 6.6], "RPBE": [-0.08, 0.82, 4.1, 5.6, 6.7], "bonds_at_the_saddle": "Si–Cl 2.31 Å", "log10_prefactor": 12.9}, {"step": "SiHCl2* → SiCl2* + H*", "times": "13/2", "rev-vdW-DF2": [-0.11, 0.73, 5.9, 7.2, 8.2], "r²SCAN+rVV10": [-0.1, 0.77, 5.5, 6.9, 7.8], "optB88-vdW": [-0.11, 0.72, 6.0, 7.3, 8.2], "RPBE": [-0.09, 0.75, 5.7, 7.0, 8.0], "bonds_at_the_saddle": "Si–H 2.79 Å", "log10_prefactor": 13.7}, {"step": "SiHCl* → SiCl* + H*", "times": "13/4", "rev-vdW-DF2": [-0.23, 0.56, 6.9, 7.9, 8.6], "r²SCAN+rVV10": [-0.28, 0.44, 8.2, 9.0, 9.5], "optB88-vdW": [-0.17, 0.64, 6.1, 7.2, 8.0], "RPBE": [-0.23, 0.4, 8.6, 9.3, 9.8], "bonds_at_the_saddle": "Si–H 1.86 Å", "log10_prefactor": 12.8}, {"step": "SiCl* → Cl* + Si*", "times": "13/4", "rev-vdW-DF2": [-0.14, 0.93, 2.8, 4.6, 5.8], "r²SCAN+rVV10": [-0.13, 1.09, 1.2, 3.2, 4.6], "optB88-vdW": [-0.09, 0.94, 2.7, 4.5, 5.7], "RPBE": [0.01, 0.93, 2.9, 4.6, 5.8], "bonds_at_the_saddle": "Si–Cl 2.17 Å", "log10_prefactor": 12.8}, {"step": "SiCl2* + Cl* → SiCl3*", "times": "13/2", "rev-vdW-DF2": [0.82, 1.13, 0.7, 2.8, 4.2], "r²SCAN+rVV10": [0.86, 1.19, 0.0, 2.3, 3.8], "optB88-vdW": [0.83, 1.15, 0.5, 2.6, 4.1], "RPBE": [0.8, 0.99, 2.1, 4.0, 5.2], "bonds_at_the_saddle": "Si–Cl 2.43 Å", "log10_prefactor": 12.7}, {"step": "SiCl3* + H* → SiHCl3*", "times": "13/2", "rev-vdW-DF2": [1.29, 1.37, -1.4, 1.2, 3.0], "r²SCAN+rVV10": [1.29, 1.35, -1.2, 1.4, 3.1], "optB88-vdW": [1.19, 1.3, -0.7, 1.8, 3.5], "RPBE": [0.89, 1.11, 1.4, 3.5, 4.9], "bonds_at_the_saddle": "Si–H 1.55 Å", "log10_prefactor": 13.2}, {"step": "SiHCl3* → SiHCl3(g)", "times": "13/2", "rev-vdW-DF2": [0.38, 0.38, 12.2, 12.8, 13.1], "r²SCAN+rVV10": [0.41, 0.41, 12.0, 12.6, 12.9], "optB88-vdW": [0.47, 0.47, 11.3, 12.0, 12.5], "RPBE": [-0.36, 0.0, 13.0, 13.1, 13.1], "log10_prefactor": 16.1}, {"step": "1/2 Mo(s) + Si* → 1/2 MoSi2(s)", "times": "2", "reaction_energy_eV": {"rev-vdW-DF2": -0.9, "r²SCAN+rVV10": -0.98, "optB88-vdW": -0.83, "RPBE": -0.88}}, {"step": "2 H* → H2*", "times": "13/2", "note": "Its top is the highest of several saddles.", "rev-vdW-DF2": [1.01, 1.18, 2.1, 4.3, 6.0], "r²SCAN+rVV10": [1.17, 1.29, 0.9, 3.4, 5.2], "optB88-vdW": [0.96, 1.14, 2.5, 4.7, 6.3], "RPBE": [0.86, 1.11, 2.8, 5.0, 6.5], "bonds_at_the_saddle": "H–H 0.76 Å", "log10_prefactor": 14.8}, {"step": "H2* → H2(g)", "times": "13/2", "rev-vdW-DF2": [0.06, 0.06, 11.4, 11.4, 11.3], "r²SCAN+rVV10": [0.05, 0.05, 11.5, 11.4, 11.4], "optB88-vdW": [0.07, 0.07, 11.3, 11.2, 11.2], "RPBE": [-0.01, 0.0, 12.2, 12.0, 11.8], "log10_prefactor": 11.9}]}]}, "competing_reactions": {"fastest_steps_of_each_reactant_and_ligand": {"MoF5*": [{"step": "MoF5* → MoF4* + F*", "values": "as above"}, {"step": "MoF5* + Si* → MoF4* + SiF*", "rev-vdW-DF2": [-0.66, 0.2, 2.6, 4.2], "r²SCAN+rVV10": [-0.56, 1.54, -2.7, 0.2, 2.2], "optB88-vdW": [-0.71, 1.2, 1.0, 3.2, 4.8], "RPBE": [-0.8, 1.17, 1.3, 3.4, 5.0], "bonds_at_the_saddle": "Mo–F 2.08 Å, F–Si 2.16 Å", "log10_prefactor": 13.8}, {"step": "MoF5* + SiH3* → MoF4* + SiH3F*", "rev-vdW-DF2": [-0.04, 1.74, -4.5, -1.3, 0.9], "r²SCAN+rVV10": [0.01, 1.83, -5.5, -2.1, 0.2], "optB88-vdW": [0.02, 1.82, -5.4, -2.1, 0.2], "RPBE": [-0.22, 1.58, -2.8, 0.0, 2.1], "bonds_at_the_saddle": "Mo–F 2.84 Å, F–Si 2.97 Å", "log10_prefactor": 13.9}, {"step": "MoF5* → MoF5(g)", "rev-vdW-DF2": [2.6, 2.6, -7.8, -3.1, 0.1], "r²SCAN+rVV10": [2.86, 2.86, -10.6, -5.4, -1.9], "optB88-vdW": [2.7, 2.7, -8.9, -4.0, -0.7], "RPBE": [1.17, 1.17, 7.4, 9.4, 10.8], "log10_prefactor": 19.7}], "SiH2Cl2*": [{"step": "SiH2Cl2* → SiHCl2* + H*", "values": "as above"}, {"step": "SiH2Cl2* → SiH2Cl2(g)", "rev-vdW-DF2": [1.37, 1.37, 2.3, 4.8, 6.5], "r²SCAN+rVV10": [1.5, 1.5, 1.0, 3.7, 5.6], "optB88-vdW": [3.4, 5.7, 7.2], "RPBE": [0.47, 0.47, 12.0, 12.8, 13.1], "log10_prefactor": 16.9}, {"step": "SiH2Cl2* → SiH2Cl* + Cl*", "rev-vdW-DF2": [-0.91, 1.06, 1.5, 3.4, 4.8], "r²SCAN+rVV10": [-0.88, 1.18, 0.2, 2.4, 3.9], "optB88-vdW": [-0.99, 1.09, 1.1, 3.1, 4.6], "RPBE": [-0.8, 1.19, 0.1, 2.3, 3.8], "bonds_at_the_saddle": "Cl–Si 2.88 Å", "log10_prefactor": 12.8}]}, "the_precursor_alone": {"about": "One dose and purge of the precursor on the clean face at 400 °C, in rev-vdW-DF2's simulation.", "gases_given_off_less_taken_up_per_nm2": {"MoF5(g)": -39, "MoF4(g)": 36, "SiF4(g)": 5.6, "MoF6(g)": 2.5}, "left_on_each_nm2": {"F*": 14}, "one_of_its_routes": "MoF5(g) → MoF4(g) + F*", "steps": [{"step": "MoF5(g) → MoF5*", "values": "as above"}, {"step": "MoF5* → MoF4* + F*", "values": "as above"}, {"step": "MoF4* → MoF4(g)", "rev-vdW-DF2": [2.6, 2.6, -7.7, -3.0, 0.2], "r²SCAN+rVV10": [2.52, 2.52, -6.9, -2.4, 0.7], "optB88-vdW": [2.64, 2.64, -8.1, -3.4, -0.1], "RPBE": [1.23, 1.23, 6.9, 9.0, 10.4], "log10_prefactor": 19.8}]}, "by_thermodynamics": {"about": "Each reactant's most favourable overall reaction by itself or with the film, whatever its rate, among the calculated solids and this network's gases, by rev-vdW-DF2's free energy at 300 °C.", "MoF5": {"reaction": "19/16 Mo5Si3(s) + MoF5(g) → 37/16 Mo3Si(s) + 5/4 SiF4(g)", "electronic energy, and free energy at 200, 300 and 400 °C with each gas at 1 bar, in eV": {"rev-vdW-DF2": [-4.81, -4.66, -4.64, -4.61], "r²SCAN+rVV10": [-5.09, -4.94, -4.91, -4.89], "optB88-vdW": [-4.86, -4.71, -4.69, -4.66], "RPBE": [-4.34, -4.19, -4.16, -4.13]}, "agreement": "The functionals agree on the sign at 300 °C, where they differ by up to 0.75 eV, or 16% of its mean size."}, "SiH2Cl2": {"reaction": "1/14 Mo5Si3(s) + SiH2Cl2(g) → 5/14 MoSi2(s) + 1/2 SiCl4(g) + H2(g)", "electronic energy, and free energy at 200, 300 and 400 °C with each gas at 1 bar, in eV": {"rev-vdW-DF2": [-0.37, -0.54, -0.57, -0.6], "r²SCAN+rVV10": [-0.38, -0.55, -0.58, -0.61], "optB88-vdW": [-0.26, -0.43, -0.46, -0.49], "RPBE": [-0.23, -0.4, -0.43, -0.46]}, "agreement": "The functionals agree on the sign at 300 °C, where they differ by up to 0.15 eV, or 29% of its mean size."}}, "decomposition_in_the_gas": {"method": "Single points in Gaussian bases in our DFT code, on PBE0-D3(BJ) structures, for the single steps that a search with the learned potential OrbMol-v2 found likeliest. Saddles have transition-state theory's rates, and bonds that break without one a ceiling, from rejoining at every collision. The rates are for 10 Pa of the vapour in 100 Pa of N2, and are forward ones alone, so less is lost where the products rejoin. Surfaces, chains and routes of several steps aren't counted, and can be far faster. Against 5 measured rates of silanes' and aluminium alkyls' eliminations at high pressure, the rates were off by a mean factor of 18.1 in ωB97M-V, 19.8 in PBE0-D3(BJ) and 86.0 in r²SCAN-D4. As free-energy barriers, in ωB97M-V, 8 differences between them of over 0.2 eV (0.68 on average) were 29% off, and 100% had the right sign. So ωB97M-V missed our pass mark (tenfold, with differences under 50% off and 85% right in sign). No transition metal's rate was checked, nor the slowing at low pressure. These rates aren't in the simulation.", "MoF5": {"fastest_at_400_°C": "MoF5 → MoF4 + F", "log10 of a ceiling on the calculated channels' forward rate per second at 200, 300 and 400 °C": {"ωB97M-V": [-25.5, -18.1, -12.9], "PBE0-D3(BJ)": [-25.1, -17.8, -12.7], "r²SCAN-D4": [-29.7, -21.5, -15.8], "ωB97M(2)": [-26.7, -18.9, -13.6], "CCSD(T)": [-25.3, -17.9, -12.8]}, "notes_on_the_results": {"doubts": ["The splitting of Mo2F10 or Mo3F15 isn't counted as decomposition. In ωB97M-V, 0.483% of the formula units in 10 Pa are single MoF5 at 100 °C, and 100% at 400 °C. The total lacks their reactions with each other, and the oligomers' own channels."]}}, "SiH2Cl2": {"fastest_at_400_°C": "SiH2Cl2 → SiHCl + HCl", "log10 of the calculated channels' forward rate per second at 200, 300 and 400 °C": {"ωB97M-V": [-18.9, -13.3, -9.4], "PBE0-D3(BJ)": [-17.4, -12.1, -8.4], "r²SCAN-D4": [-18.2, -12.7, -8.9], "ωB97M(2)": [-19.7, -14.0, -10.0], "CCSD(T)": [-19.3, -13.6, -9.7]}}}}, "simulated_growth": {"about": "Simulated every 25 °C. Growth is the metal's atoms a nm² in the last cycle, and counts from 0.15. It's unlimited, as in chemical vapour deposition, if it's over 30 or if a dose of the precursor by itself still deposits over a quarter as much after 200 to 1,900 s of it, on the shared steps, which lack any traps or routes that this cycle's add. That deposit may then still be changing, by tenfold or more. What one reactant deposits otherwise is named at about that share, and etching is a net loss of the metal. Such rates assume an endless supply of gas. Self-limited growth needn't be saturated, since the cycle may clear the residues that stop a reactant by itself. A window is where growth is self-limited, the metal's share of the deposit is within 9 at.% of the film's, the precursor doesn't go on depositing with its residues, and no foreign solid is named. One is named only if it's favoured at the end of every dose (in unlimited growth, of the precursor's), among the elements and the incomplete set of compounds, nearly all binary, that were calculated. The face also has to hold over one atom a nm² of each of its foreign elements, even if only in whole ligands, so a solid may be favoured within a window too. Of several, the one that gains most for each of its atoms is named, though another may be more stable. All four functionals put every checked deposition from a halide, a carbonyl or RuO4 too far uphill, by about half of its enthalpy's mean size, so a lack of growth, or etching, may be false even where they agree.", "doubt": "Any metal from the precursor by itself grows at this compound face's rates, though it would soon cover the face, so such growth may be false. MoF4 leaves as fast as its vapour pressure in the model allows at 100 to 150 °C in rev-vdW-DF2; 200 to 275 °C in r²SCAN+rVV10; 150 to 225 °C in optB88-vdW. That rate is an upper bound, and the pressure can be several powers of ten off, so any etching, onset or end of growth there is unsure. Growth counts as self-limited at 300 to 650 °C in r²SCAN+rVV10; 350 to 650 °C in optB88-vdW, though it's unlimited at a lower temperature. Only thresholds tell the two apart, so it may still rise in step with the dose. Whether the film grows up to 400 °C in rev-vdW-DF2 is reversed if a metal atom can join or leave the film with one halogen, as at a kink. In rev-vdW-DF2 at 250 to 400 °C a dose converts or removes nearly all of the main solid in the one layer within reach, so with a deeper reach it might go on. Near or below the simulated amounts of F*, DFT's layers rebuild the face or react, so their saturation is unsure, and a real face may go on reacting.", "rev-vdW-DF2": {"outcomes": {"50 to 225 °C": "no growth of Mo5Si3", "250 to 300 °C": "no growth of Mo5Si3; a dose converts or removes nearly all of the main solid within reach, so the amounts may depend on that assumed depth", "325 to 650 °C": "self-limited growth, off the film's composition; a dose converts or removes nearly all of the main solid within reach, so the amounts may depend on that assumed depth"}, "°C": [100, 150, 200, 250, 300, 350, 400], "Mo in a cycle": [0, 0, 0, 0.011, 0.15, 1.5, 4.0], "Si in a cycle": [0, 0.013, 0, 0.021, 0.3, 3.0, 8.1], "Mo from the precursor alone": [0, 0, 0, 0, 0, 0, 0], "at_300_°C_where_the_cycles_give_no_growth": {"left_on_each_nm2": {"Si*": 2.2, "Cl*": 1.9, "SiCl*": 0.79, "SiCl2*": 0.76}, "most_limiting_step": "MoF* → Mo* + F*, in the dose and purge of MoF5. Its barrier on the bare face is 1.42 eV. Made ten times faster both ways, it raises the growth a few cycles later from 0.15 to 1.2, the most of 39 tried that pile up no residue. Over the last 20 of 200 more cycles the mean growth is 1.2 with that haste, and 0.15 without. It makes a bare adatom, which real growth may not need."}}, "r²SCAN+rVV10": {"outcomes": {"50 to 200 °C": "no growth of Mo5Si3", "225 to 275 °C": "unlimited growth, off the film's composition", "300 to 650 °C": "self-limited growth, off the film's composition; a dose converts or removes nearly all of the main solid within reach, so the amounts may depend on that assumed depth"}, "°C": [100, 150, 200, 250, 300, 350, 400], "Mo in a cycle": [0, 0, 0.08, 2.1, 0.43, 0.79, 0.9], "Si in a cycle": [0, 0, 0.14, 2.3, 0.87, 1.6, 1.8], "Mo from the precursor alone": [0, 0, 0.025, 0.64, 0, 0, 0], "at_200_°C_where_the_cycles_give_no_growth": {"left_on_each_nm2": {"MoF*": 5.2, "SiCl*": 2.8, "SiCl2*": 2.6, "H*": 0.15}, "most_limiting_step": "MoF* → Mo* + F*, in the dose and purge of SiH2Cl2. Its barrier on the bare face is 1.46 eV. Made ten times faster both ways, it raises the growth a few cycles later from 0.08 to 0.76, the most of 29 tried that pile up no residue. Over the last 20 of 200 more cycles the mean growth is 0.76 with that haste, and 0.08 without. It makes a bare adatom, which real growth may not need."}}, "optB88-vdW": {"outcomes": {"50 to 175 °C": "no growth of Mo5Si3", "200 to 225 °C": "unlimited growth", "250 to 275 °C": "no growth of Mo5Si3, with solid MoCl2 favoured", "300 to 325 °C": "no growth of Mo5Si3; a dose converts or removes nearly all of the main solid within reach, so the amounts may depend on that assumed depth", "350 to 650 °C": "self-limited growth, off the film's composition; a dose converts or removes nearly all of the main solid within reach, so the amounts may depend on that assumed depth"}, "°C": [100, 150, 200, 250, 300, 350, 400], "Mo in a cycle": [0, 0, 0.2, 0, 0.052, 0.23, 1.5], "Si in a cycle": [0, 0, 0.13, 0, 0.1, 0.46, 3.0], "Mo from the precursor alone": [0, 0, 0.06, 0, 0, 0, 0], "still_changing_in_the_last_cycle": "275 °C", "at_175_°C_where_the_cycles_give_no_growth": {"left_on_each_nm2": {"MoF*": 5.3, "SiCl2*": 4.0, "Cl*": 0.23, "SiCl*": 0.2}, "most_limiting_step": "MoF* → Mo* + F*, in the dose and purge of SiH2Cl2. Its barrier on the bare face is 1.41 eV. Made ten times faster both ways, it raises the growth a few cycles later from 0.041 to 0.4, the most of 28 tried that pile up no residue. Over the last 20 of 200 more cycles the mean growth is 0.4 with that haste, and 0.041 without. It makes a bare adatom, which real growth may not need."}}, "RPBE": {"outcomes": {"50 to 225 °C": "no growth of Mo5Si3, with solid MoCl2 favoured", "250 to 400 °C": "no growth of Mo5Si3", "425 to 650 °C": "etching; a dose converts or removes nearly all of the main solid within reach, so the amounts may depend on that assumed depth"}, "°C": [100, 150, 200, 250, 300, 350, 400], "Mo in a cycle": [0, 0, 0, 0, 0, -0.0066, -0.088], "Si in a cycle": [0, 0, 0, 0, 0, 0, -0.053], "Mo from the precursor alone": [0, 0, 0, 0, 0, 0, 0], "at_400_°C_where_the_cycles_give_no_growth": {"left_on_each_nm2": {"Cl*": 3.0}}}, "rev-vdW-DF2, if every adsorbate crowds every other": {"50 °C": "no growth of Mo5Si3", "75 to 175 °C": "no growth of Mo5Si3, with solid MoCl2 favoured", "200 to 425 °C": "no growth of Mo5Si3", "450 to 650 °C": "self-limited growth, off the film's composition; a dose converts or removes nearly all of the main solid within reach, so the amounts may depend on that assumed depth"}, "rev-vdW-DF2, if a metal atom can join or leave the film with one halogen, as at a kink": {"50 °C": "no growth of Mo5Si3, with solid MoCl2 favoured", "75 to 100 °C": "unlimited growth, off the film's composition, with solid MoCl2 favoured", "125 to 200 °C": "self-limited growth, off the film's composition", "250 °C": "self-limited growth, off the film's composition", "275 to 325 °C": "self-limited growth, off the film's composition; a dose converts or removes nearly all of the main solid within reach, so the amounts may depend on that assumed depth", "350 to 650 °C": "etching; a dose converts or removes nearly all of the main solid within reach, so the amounts may depend on that assumed depth"}}, "one_simulated_cycle": {"about": "Cycle 4 of rev-vdW-DF2's simulation at 375 °C, on each nm². Only the largest amounts are given.", "doses": [{"dose": "MoF5", "gases_given_off_less_taken_up": {"MoF5(g)": -76, "MoF4(g)": 71, "SiF4(g)": 17, "MoF6(g)": 2.5, "SiF2(g)": 0.37}, "left_after_its_purge": {"F*": 14, "Cl*": 0.13}, "change_in_solids": {"Mo(s)": 7.8, "MoSi2(s)": -5.0}}, {"dose": "SiH2Cl2", "gases_given_off_less_taken_up": {"SiH2Cl2(g)": -500000, "H2(g)": 500000, "SiCl2(g)": 500000, "SiHCl3(g)": 88, "SiH3Cl(g)": 36, "HCl(g)": 2.3, "SiF2(g)": 2.0}, "left_after_its_purge": {"Si*": 7.2, "SiCl*": 0.067, "Cl*": 0.062}, "change_in_solids": {"MoSi2(s)": 7.8, "Mo(s)": -7.8}}]}, "simulated_window_up_to_400_°C": {"rev-vdW-DF2": "none", "r²SCAN+rVV10": "none", "optB88-vdW": "none", "RPBE": "none", "agreement": "No functional has one.", "rev-vdW-DF2, if every adsorbate crowds every other": "none", "rev-vdW-DF2, if a metal atom can join or leave the film with one halogen, as at a kink": "225 °C", "self-limited growth, without the window's other conditions": {"rev-vdW-DF2": "325 to 400 °C", "r²SCAN+rVV10": "300 to 400 °C", "optB88-vdW": "350 to 400 °C", "RPBE": "none"}}}